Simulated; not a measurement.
{"formula": "Mg30CrVO32", "space_group": "P4/mmm", "property": "band gap", "method": {"name": "HSE06, without phonons or spin–orbit coupling", "program": "dft", "known_error": "In our tests on 44 magnetic insulators of 3d metals, HSE06 missed the measured gap, mostly an edge of absorption, by 0.7 eV on average, and was usually too wide."}, "notes": ["Whether the gap is direct is left open, since the calculated cell is nearly 32 copies of a smaller one, whose bands it folds together.", "Excitations within a partly filled d shell can absorb light far below this gap.", "The remaining notes are on the crystal's structure and ground state.", "r²SCAN+U can choose the wrong magnetic order, or give one to a crystal that really has none."], "caution": "The crystal's structure or ground state is in some doubt; see the notes after the results.", "structure": {"cell": {"a": 8.408, "c": 8.485}, "sites": [["Mg", "1a", 0, 0, 0], ["Mg", "1c", 0.5, 0.5, 0], ["Mg", "2e", 0, 0.5, 0.5], ["Mg", "2f", 0, 0.5, 0], ["Mg", "4j", 0.2501, 0.2501, 0], ["Mg", "4k", 0.25, 0.25, 0.5], ["Mg", "8s", 0.2492, 0, 0.2479], ["Mg", "8t", 0.2493, 0.5, 0.2494], ["Cr", "1b", 0, 0, 0.5], ["V", "1d", 0.5, 0.5, 0.5], ["O", "2g", 0, 0, 0.2344], ["O", "2h", 0.5, 0.5, 0.246], ["O", "4i", 0, 0.5, 0.2504], ["O", "4l", 0.2528, 0, 0], ["O", "4m", 0.2496, 0, 0.5], ["O", "4n", 0.2501, 0.5, 0], ["O", "4o", 0.2452, 0.5, 0.5], ["O", "8r", 0.2501, 0.2501, 0.2506]], "relaxed_in": "r²SCAN+U (U = 1 eV on Cr and 1 eV on V)", "starting_structure": "a calculated one from the Materials Project"}, "values": {"band_gap_eV": 2.85, "gap_type": null, "least_direct_gap_eV": null, "sizes_of_the_largest_moments_within_atomic_spheres_μB": {"Cr": 3.18, "V": 2.23}}, "ground_state": {"method": "r²SCAN+U", "program": "dft", "energy_above_hull_meV_per_atom": 22, "band_gap_eV": 1.55, "magnetic_order": "ferrimagnetic", "kind_of_order_is_decided_in_this_method": false}, "notes_on_the_results": {"notes": ["The remaining notes are on the crystal's structure and ground state.", "The lowest calculated mixture of competing phases rests on the fitted energy of Cr, with which that metal's compounds are usually off by 0.1 eV for each of its atoms, and seldom by over 0.3. Alloys and other metal-rich compounds of Cr are left out in r²SCAN+U, and one of them might lower the mixture.", "The magnetic order is undecided, since the lowest states are too close to rank with confidence."]}, "run_times": {"this_property": ["HSE06 single point with band energies (64 atoms, 8 k-points, bands at 3 k-points, spin-polarised): 99 s on 32 vCPUs (Intel Xeon)."]}}